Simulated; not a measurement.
{"formula": "Ba3Te2O9", "space_group": "P6_3/mmc", "property": "large polarons", "method": {"name": "r²SCAN, by Fröhlich's model and Feynman's solution of it, from the band masses, the Born charges and the vibrations at Γ", "program": "dft", "known_error": "In our tests on six simple semiconductors and halides, the electrons' coupling lay within 20% of the value that follows from measurements in five (listed by Devreese, arXiv:cond-mat/0004497) and was half of it in CuCl (whose measured phonon we took from memory), and holes, edges of d or f bands and compounds of Pb, Bi or Po weren't tested."}, "notes": ["Spin–orbit coupling is left out. Where the edge is made of the p, d or f levels of Te, it can change a mass severalfold, and the other values change with the mass.", "Masses are in electron masses, at the polar phonons' energy from each band edge, and α is the Fröhlich coupling. The model leaves out short-range forces, which can trap a carrier whatever its α.", "The remaining notes are on the crystal's structure and ground state.", "The gap in r²SCAN is typically 20 to 30% too narrow, by our tests."], "structure": {"cell": {"a": 5.88, "c": 14.359}, "sites": [["Ba", "2c", "1/3", "2/3", 0.25], ["Ba", "4f", "1/3", "2/3", 0.5608], ["Te", "4e", 0, 0, 0.1495], ["O", "6h", 0.8572, 0.7144, 0.25], ["O", "12k", 0.1634, 0.3268, 0.0911]], "relaxed_in": "r²SCAN", "starting_structure": "a measured one from the Crystallography Open Database"}, "values": {"electron_frohlich_coupling": 2.88, "electron_polaron_binding_meV": 124, "electron_polaron_mass_m_e": 0.87, "hole_frohlich_coupling": 6.16, "hole_polaron_binding_meV": null, "hole_polaron_mass_m_e": null, "mean_longitudinal_polar_phonon_meV": 41}, "ground_state": {"method": "r²SCAN", "program": "dft", "energy_above_hull_meV_per_atom": 0, "magnetic_order": "none"}, "notes_on_the_results": {"notes": ["ε∞ is 3.58 and ε₀ is 15.9, and 1/ε∞ − 1/ε₀, as a mean over directions, is 0.217. The longitudinal polar modes that screen most lie between 19 and 94 meV. One mean stands for them only roughly.", "Electrons, at Γ: the conductivity mass is 0.48, and α uses ⟨√m⟩² = 0.48. Summed over the polar modes, α is 2.88, and with a mean phonon of 41 meV the length √(ħ/2mω) is 13.8 Å. The polaron is bound by 124 meV, and its mass is 0.87.", "Holes, at Γ: the conductivity mass is 2.2, and α uses ⟨√m⟩² = 2.2. Summed over the polar modes, α is 6.16, and with a mean phonon of 41 meV the length √(ħ/2mω) is 6.4 Å. The polaron is bound by 287 meV, and its mass is 17. The polaron's binding and mass count as no value, since so strongly coupled a carrier may well trap itself and hop, which a large polaron's model doesn't describe. Another valley at M, 0.08 eV further from the gap, is left out."]}, "run_times": {"this_property": ["r²SCAN DFPT Γ-point phonons, permittivity and Born charges with their ground state (28 atoms, 32 k-points, 32-point k-mesh for the density and further k-points of its own for the field's response): 91 s on 16 vCPUs (AMD EPYC).", "r²SCAN single point with band energies, 4 runs (28 atoms, 32 k-points): from 7 s (bands at 15 k-points) to 12 s (bands at 42 k-points) on 16 vCPUs (AMD EPYC), summing to 37 s.", "Together these used 34 vCPU-minutes."]}}